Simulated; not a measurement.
{"formula": "Cr7C3", "space_group": "Pnma", "property": "relaxed structure and ground state", "method": {"name": "PBEsol", "program": "VASP 6.6.1", "in_general": "The crystal is relaxed with density functional theory in VASP, a plane-wave PAW code, using PBEsol, a GGA functional, with spin. DFT starts from a learned potential's guess (PET-MAD or PET-OMat) where that lies near the starting structure, and from the starting structure too where the guess goes far. A few collinear magnetic orders are tried wherever a moment survives, and the relaxation keeps the starting symmetry unless such an order lowers it. All this is at 0 K, for perfectly ordered crystals, without zero-point energy, spin–orbit coupling, a Hubbard U or long-range dispersion forces. VASP gives the energies, forces and stresses, and our own optimiser moves the atoms and the cell, with the stress corrected for the finite cutoff."}, "structure": {"cell": {"a": 4.446, "b": 6.859, "c": 11.938}, "sites": [["Cr", "4c", 0.0559, 0.25, 0.1265], ["Cr", "4c", 0.2358, 0.25, 0.7053], ["Cr", "4c", 0.2537, 0.25, 0.9173], ["Cr", "8d", 0.0598, 0.0653, 0.3122], ["Cr", "8d", 0.2494, 0.0667, 0.5227], ["C", "4c", 0.4661, 0.25, 0.0622], ["C", "8d", 0.0287, 0.0344, 0.8428]], "relaxed_in": "PBEsol", "starting_structure": "a measured one from the Crystallography Open Database", "before_relaxation": {"space_group": "Pnma", "cell": {"a": 4.526, "b": 7.01, "c": 12.142}, "sites": [["Cr", "4c", 0.057, 0.25, 0.126], ["Cr", "4c", 0.25, 0.25, 0.706], ["Cr", "4c", 0.261, 0.25, 0.916], ["Cr", "8d", 0.056, 0.064, 0.311], ["Cr", "8d", 0.25, 0.065, 0.521], ["C", "4c", 0.459, 0.25, 0.062], ["C", "8d", 0.028, 0.029, 0.842]]}}, "values": {"volume_Å3_per_atom": 9.1, "density_g_per_cm3": 7.3, "formation_energy_eV_per_atom": -0.189, "band_gap_eV": 0.0, "magnetic_order": "none"}, "measured": ["Measured at an unlisted temperature: a = 4.526 Å, b = 7.010 Å and c = 12.142 Å (Annales de Chimie (Paris) 5, 461, 1970; COD 1009019). The relaxed volume is 5.5% smaller. In the measured cell, the relaxed fractional coordinates put every atom within 0.07 Å of its measured place."], "notes_on_the_results": {"notes": ["Relaxed Cr₇C₃: space group Pnma, 40 atoms in the primitive cell, 9.10 Å³ per atom, 7.30 g/cm³", "Neighbours: Cr1 and Cr4 have 3 C at 1.98 to 2.02 Å and 11 Cr at 2.53 to 2.68 Å. Cr2 and Cr5 have 4 C (2 at 2.04 to 2.05 and 2 at 2.39 to 2.46 Å, the nearest two 92 to 146° apart) and 11 Cr at 2.46 to 2.73 Å. Cr3 has 3 C (1 at 1.97 and 2 at 1.99 Å) and 12 Cr at 2.51 to 2.73 Å. C1 and C2 have 8 Cr (6 at 1.97 to 2.05 and 2 at 2.39 to 2.46 Å).", "Formation energy: −0.189 eV per atom, from bcc Cr (space group Im-3m) and graphite (space group P6_3/mmc).", "Magnetism: no moments. No lower state came from starting with parallel or opposed spins.", "Band gap (PBEsol): none, so it is a metal. The density of states at the Fermi level, averaged over about 0.1 eV, is 0.82 per eV per atom."]}, "run_times": {"this_calculation": ["The learned potential PET-OMat, first guess at the structure, which DFT may not use (40 atoms): 16 s on 4 vCPUs (AMD EPYC).", "VASP, PBEsol single point, 15 runs: from 9.0 min (40 atoms, 12 k-points, spin-polarised, light settings) to 99 min (80 atoms, 36 k-points, spin-polarised, light settings) on 32 vCPUs, summing to 5.6 h.", "The learned potential PET-OMat, finite-difference Hessian to precondition DFT's relaxation (40 atoms): 11 s on 4 vCPUs (Intel Xeon).", "VASP, PBEsol relaxation (40 atoms, 60 k-points, 4 steps): 31 min on 32 vCPUs (AMD EPYC).", "VASP, PBEsol single point with band energies (40 atoms, 120 k-points, bands at 90 k-points): 66 min on 32 vCPUs (AMD EPYC).", "Together these used 231 vCPU-hours."]}}